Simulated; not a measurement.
{"formula": "K2Sn3Br8", "space_group": "C2/m", "property": "spin–orbit splittings at the band edges", "method": {"name": "r²SCAN with spin–orbit coupling", "program": "dft", "known_error": "In our tests on 11 semiconductors with no atom heavier than tellurium, r²SCAN's split-off energies were typically 5% under the measured ones (in Carrier and Wei, arXiv:cond-mat/0403409), while its gaps are usually too narrow, and its spin splittings have had only one test against measurement (Sakano et al., arXiv:1205.3005)."}, "notes": ["The bands, and so the gap, were made self-consistent with spin–orbit coupling, with no atom moved.", "The crystal has an inversion, which with time reversal keeps every level twofold, so no band's spins are split.", "Coordinates of k are in the reciprocal axes of the conventional cell.", "The remaining notes are on the crystal's structure and ground state.", "The gap of a halide in r²SCAN+rVV10 is typically 25 to 35% too narrow, by our tests."], "values": {"r²SCAN_gap_without_the_coupling_eV": 2.8, "r²SCAN_gap_with_the_coupling_eV": 2.73, "valence_top_at": "near k = (0.03, 0.53, 0)", "conduction_bottom_at": "near k = (0.99, 0.01, 0)", "valence_spin_splitting_meV": 0, "valence_spin_splitting_coefficient_α_eV_Å": 0, "conduction_spin_splitting_meV": 0, "conduction_spin_splitting_coefficient_α_eV_Å": 0}, "structure": {"cell": {"a": 15.934, "b": 8.491, "c": 7.492, "beta": 107.89}, "sites": [["K", "4i", 0.2613, 0, 0.8291], ["Sn", "2a", 0, 0, 0], ["Sn", "4h", 0, 0.255, 0.5], ["Br", "4i", 0.1209, 0, 0.3956], ["Br", "4i", 0.3884, 0, 0.5612], ["Br", "8j", 0.1121, 0.242, 0.8978]], "relaxed_in": "r²SCAN+rVV10", "starting_structure": "a calculated one from the Open Quantum Materials Database"}, "ground_state": {"method": "r²SCAN+rVV10", "program": "dft", "energy_above_hull_meV_per_atom": 57, "magnetic_order": "none"}, "notes_on_the_results": {"notes": ["Without the coupling, neither edge is a threefold level that lies clear of the other bands, so no split-off energy is given."]}, "run_times": {"this_property": ["r²SCAN single point, 2 runs (13 atoms): 10 s (24 k-points) and 36 s (84 k-points) on 4 vCPUs (Intel Xeon).", "r²SCAN single point with band energies, 2 runs (13 atoms, 24 k-points): 12 s (bands at 48 k-points) and 15 s (bands at 66 k-points) on 16 vCPUs (Intel Xeon).", "r²SCAN single point with band energies (13 atoms, 24 k-points, bands at 15 k-points): 25 s on 4 vCPUs (Intel Xeon).", "r²SCAN+SOC single point with band energies (13 atoms, 24 k-points, with a search for the band edges over many further k-points): 32 s on 16 vCPUs (Intel Xeon).", "Together these used 20 vCPU-minutes."]}}